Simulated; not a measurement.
{"fragment": "SiCl4", "formula": "SiCl4", "covered_by": "Si*, 18 in the cell, or 14.5 a nm²", "face": "tetragonal WSi₂(112)", "about": "Part of a network of reactions for the thermal atomic layer deposition of WSi2 on itself. The slab was cut from the crystal at rev-vdW-DF2's lattice (a = 3.226, c = 7.858 Å), and is 8.4 Å thick, with its lowest 57% of atoms held and Si outermost. In rev-vdW-DF2 it had the lowest surface energy of 19 endings of 9 low-index faces that aren't polar, each in its smallest cell, at chemical potentials midway between those of the film's equilibria with its two neighbouring solids. In rev-vdW-DF2's tests of this slab with Cl, CO and an adatom, a finer k-mesh than the energies' moved an energy of adsorption by up to 0.005 eV (0.3%), a wider cell (where the site was the same) by 0.04 eV (2.4%), and more held layers by 0.09 eV (5.5%), where the percentages are of those energies' mean size. Its outer atoms shift off their symmetric places, in patterns that lie within 0.02 eV a cell of one another. The film is taken to be this form of the crystal, though it may grow in another, or be amorphous.", "method": "Plane-wave PAW DFT in our DFT code. rev-vdW-DF2 made the structures and vibrations, from starts that learned potentials proposed, and r²SCAN+rVV10, optB88-vdW and RPBE are single points on those structures. optB88-vdW is close kin to rev-vdW-DF2, so their agreement shows little. RPBE has no dispersion, so it binds large fragments too weakly, to the slab and to each other. A star marks what is adsorbed. Energies are electronic, with no zero-point energy unless they say so. PET-MAD ran with D3 dispersion. The slab is W24Si60, with its lowest 48 atoms held, in a cell of 1.24 nm² by 30 Å, with a dipole correction. Its k-mesh is 2×2 shifted for structures and 3×3 for energies, which are extrapolated from a Gaussian smearing of 0.2 eV. Each energy had a search for lower electronic states. rev-vdW-DF2's also tested for a magnet, and the other methods have spin only where it found one. In a bond or a structure the slab's atoms are marked (s) and the layer's (l), and z is from the slab's highest atom under the layer alone. Atoms count as bonded within 1.22 times the sum of their covalent radii plus 0.1 Å, and hollows of different stacking aren't told apart. Wavenumbers are with the slab held still, so by the reduced mass the stretch of a bond to one of its atoms is too low, by up to about half where that atom is much the lighter. The layer is held still too, so the stretch of a heavy atom's bond to one of its light atoms can be several times too low. The layer serves as the surface. Its atoms stay near their places in the lowest arrangement found in which all touch the slab, and none of the slab's moves by over about 1.8 Å. Each energy is taken against that layer alone. Whatever the equation names is added to the whole layer. Whether such a layer would form, or last at a process's temperature, isn't tested here.", "the_layer_alone_in_rev-vdW-DF2": {"copies_by_their_bonds": {"Si to 1 Si": 7, "Si to 2 Si and 1 W": 6, "Si to 2 Si": 2, "Si to 1 Si and 1 W": 1, "Si to 3 Si and 1 W": 1, "Si to 3 Si": 1}, "contacts_of_bonding_length_between_copies": {"Si–Si": 27}, "it_rebuilds_the_face": "It moves atoms of the slab by up to about 1.4 Å."}, "known_errors": ["Against 9 binding energies of H, O and small molecules on Ru, Rh and Ir, derived from measurements, the mean absolute error was 0.33 eV (29% of the mean size) in rev-vdW-DF2, 0.49 (43%) in r²SCAN+rVV10, 0.33 (29%) in optB88-vdW and 0.29 (25%) in RPBE. In rev-vdW-DF2, all of them were too strong. RPBE's error is mostly that of NH₃ and two alkanes, which it binds too weakly or not at all. In rev-vdW-DF2, 7 differences between them of over 0.2 eV (0.61 on average) were 25% off, and 100% had the right sign. So rev-vdW-DF2 missed our pass mark (0.2 eV and 25%, with differences under 50% off and 85% right in sign). Trends between faces are barely tested. No measured case had a halogen, a precursor or a large ligand, or was on Mo or a compound.", "That check is of clean faces. Among spectators only two values were checked, water's binding among O on Ru and CO's barrier to burning among O on Rh (with 0.44 of a layer, against the measured 0.5), and the mean absolute error was 0.18 eV (20% of the mean size) in rev-vdW-DF2, 0.33 (37%) in r²SCAN+rVV10, 0.18 (21%) in optB88-vdW and 0.27 (30%) in RPBE. These are too few for a pass.", "A lower arrangement may exist. A fragment that is no step's reactant has seldom had such a start.", "Of 161 random states and tops on covered faces, a search twice as long from another seed found one lower by over 0.1 eV for 29 (18%), by 1.12 eV at most, and only a higher one for 25. It found one for 1 of the 2 that had none.", "In 14 random cases with no spin in the narrower cells, VASP's r²SCAN+rVV10 gave the saddles' heights over their two ends within 0.008 eV of this program's on average (1.0% of their mean size), and 0.04 eV at worst."], "search": "The learned potential PET-MAD relaxed 112 starts, and then 96 changes to the lowest. The starts brought the free molecule down onto the layer, so a lower form may lie behind a barrier. Another learned potential relaxed the lowest again, with more starts. DFT relaxed 5 of the proposed structures.", "reaction": "SiCl4(g) → SiCl4*", "its_energy_eV": {"covered": {"rev-vdW-DF2": -0.42, "r²SCAN+rVV10": -0.43, "optB88-vdW": -0.53, "RPBE": 0.24, "range": "0.77 eV, 190% of their mean size (0.11 eV without RPBE)", "signs": "differ, but only by RPBE's"}, "clean": {"rev-vdW-DF2": -0.41, "r²SCAN+rVV10": -0.43, "optB88-vdW": -0.52, "RPBE": 0.23}}, "rise_from_the_clean_face_eV": {"rev-vdW-DF2": -0.01, "r²SCAN+rVV10": -0.01, "optB88-vdW": -0.01, "RPBE": 0.02, "range": "0.03 eV, of values near zero (0.00 eV without RPBE)", "signs": "too near zero to tell"}, "in_rev-vdW-DF2": {"bonded": "no bond to the slab", "bonded_on_the_clean_face": "no bond to the slab", "bonds_to_the_slab_Å": "none, and the nearest contact is 3.64 Å", "own_bonds_Å": {"Cl1–Si2": 2.03, "Si2–Cl3": 2.05, "Si2–Cl4": 2.03, "Si2–Cl5": 2.04}, "bader_charge_e": -0.04, "bader_charges_e": {"Cl1": -0.72, "Si2": 2.86, "Cl3": -0.73, "Cl4": -0.71, "Cl5": -0.74}, "work_function_eV": {"the_layer_alone": 4.77, "with_it": 4.64}, "wavenumbers_cm-1": "10 16 27 34 36 43 140 140 203 205 208 393 569 585 591", "structure_Å": "Cl1 0.00 0.00 6.03; Si2 1.20 1.61 5.74; Cl3 2.90 1.03 4.76; Cl4 1.73 2.40 7.54; Cl5 0.23 3.03 4.65"}, "doubts": ["Some of these results are doubtful; see the notes after them."], "notes_on_the_results": {"doubts": ["In rev-vdW-DF2 3 of 5 starts of SiCl4* didn't stay as they were. The lowest of those moved an atom of the surface by 1.8 Å, 0.11 eV above the given state."]}, "run_times": ["a search for a fragment's layers with the learned potential PET-MAD (113 atoms): 3,032 s on 16 vCPUs (AMD EPYC).", "anneals by molecular dynamics, and relaxations with a learned potential, and not DFT (102 atoms): 103 s on one shared H100.", "relaxations with a learned potential, and not DFT, 2 runs (102 to 107 atoms): 2 to 14 s each on one shared H100.", "rev-vdW-DF2 relaxation of a slab in our DFT code, 9 runs (102 to 107 atoms): 54 to 402 s each on 16 vCPUs (AMD EPYC, Intel Xeon).", "rev-vdW-DF2 single point on a slab in our DFT code, with a search for lower electronic states, 4 runs (102 to 107 atoms): 35 to 545 s each on 16 vCPUs (AMD EPYC, Intel Xeon).", "a search for a fragment's poses with the learned potential PET-MAD (107 atoms): 796 s on 16 vCPUs (AMD EPYC).", "r²SCAN+rVV10 single point on a slab in our DFT code, with a search for lower electronic states, 2 runs (102 to 107 atoms): 143 to 150 s each on 16 vCPUs (AMD EPYC).", "optB88-vdW single point on a slab in our DFT code, with a search for lower electronic states, 2 runs (102 to 107 atoms): 178 to 191 s each on 16 vCPUs (Intel Xeon).", "RPBE single point on a slab in our DFT code, with a search for lower electronic states, 2 runs (102 to 107 atoms): 34 to 36 s each on 16 vCPUs (AMD EPYC).", "rev-vdW-DF2 force constants of an adsorbate by finite differences in our DFT code (107 atoms): 418 s on 16 vCPUs (AMD EPYC)."]}